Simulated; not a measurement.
{"formula": "Ba6Sr2Ag", "space_group": "P-6m2", "property": "magnetic ground state among collinear orders", "method": {"name": "r²SCAN", "program": "dft", "known_error": "On metals with no moment on V to Ni or in an f shell in our tests, it told rightly whether a magnet has a net moment or is an antiferromagnet in 4 of 7, gave moments to 7 of 18 that have no magnetic order, and made weak magnets' moments several times too large. Its competing phases and elements may have used any of our builds. Put on one zero, their energies agreed within 0.13 meV per atom in nine of ten, but about one magnetic run in fifty ended in another state."}, "notes": ["The moments are spins alone, and a site's is that within a sphere whose radius is about 0.4 of its atom's shortest bond.", "A label such as Ba1 counts that element's sites, in the structure's order.", "r²SCAN can give a metal moments that are too large, or that the real one lacks, and can choose the wrong order."], "caution": "Some of these results are doubtful; see the notes after them.", "values": {"magnetic_order": "antiferromagnetic", "kind_of_order_is_decided_in_this_method": false, "net_moment_μB_per_formula_unit": 0.0, "site_moments_μB": {"Ba1": [0.07, -0.07], "Ba2": [0.17, -0.17]}}, "structure": {"cell": {"a": 4.507, "c": 30.197}, "sites": [["Ba", "2g", 0, 0, 0.1972], ["Ba", "2g", 0, 0, 0.4329], ["Ba", "2h", "1/3", "2/3", 0.0714], ["Sr", "2h", "1/3", "2/3", 0.3143], ["Ag", "1a", 0, 0, 0]], "relaxed_in": "r²SCAN", "starting_structure": "a calculated one from the Alexandria database"}, "ground_state": {"method": "r²SCAN", "program": "dft", "energy_above_hull_meV_per_atom": 50}, "notes_on_the_results": {"notes": ["By their coarse meshes of k-points, the list's energies can be several meV off.", "The magnetic order is undecided, since the lowest states are too close to rank with confidence. One of them has a net moment of 0.8 μB per formula unit, and the values are for another.", "This is the lowest state found from ten collinear starts. The list's distances and energies, per magnetic atom, are from rougher runs with fewer k-points, on the structure relaxed from parallel spins. With the two compared states relaxed and with the full k-points, this state lies 0.9 meV per magnetic atom below parallel spins. The list leaves out further states, from +64 up. The atoms that count as magnetic here are 1/3 of the Ba."]}}